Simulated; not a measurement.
{"subject": "a clean grain boundary", "material": "Ta (bcc)", "boundary": "Σ53 (6-41)[11-2] symmetric tilt boundary", "method": "Plane-wave PAW DFT in our DFT code, at 0 K, without vibrations or spin–orbit coupling. The cell is a periodic bicrystal of 112 atoms, with two equivalent boundaries about 13 Å apart. r²SCAN relaxed its atoms (to 0.01 eV/Å, from a shaken start in place of the program's test for saddles) and its third vector, with the other two held at r²SCAN's bulk lattice. The boundary's energy is the bicrystal's excess over the perfect crystal, on the same k-points in the plane. The work of separation is the energy to part one boundary into two faces in the same repeat, so it has no plastic work and no larger reconstruction. The faces are as the cut leaves them, and may keep part of the boundary. r²SCAN relaxed the faces on a coarser mesh, and their energy is on the bicrystal's. The values in PBEsol and RPBE are single points on r²SCAN's structures, scaled evenly to each method's own bulk volume. The bicrystal's mesh has 46 k-points, a Gaussian smearing of 0.15 eV is extrapolated to none, and the smooth cutoff's middle is 450 eV in r²SCAN, 450 eV in PBEsol and 450 eV in RPBE. The search for lower electronic states was on for these energies.", "search": "Potentials only proposed the structures. 2,075 trials, many with annealing, varied the grains' slide and the boundary's number of atoms, in repeats of up to 2 coincidence cells. Most ran on the learned potential NEP89, and the learned potential PET-MAD ranked the best. The first two searches, which were independent, ended on the same energy. r²SCAN relaxed 4 candidates, and this is the lowest that ended soundly, or the simplest within 0.003 J/m² plus 0.7% of it. The cut is the weakest that the potential found among 112 flat and wavy ones, with the two weakest compared in r²SCAN.", "lab_check": "This sort missed its lab check, of clean boundaries in metals. The median of three of our higher-energy boundaries stood for a polycrystal. The energies were measured hot, and ours are at 0 K. Works of separation are unchecked.", "our_tests": "These are of samples from all our crystals. Of 62 boundaries searched again, about three times as long and from other seeds, 4 fell by 3 to 5% in energy and no other by over 1%. In 30, grains 1.7 times as thick changed the energy by 1.3% on average (at most 6.5%), and the excess volume by 0.03 Å (10% of its mean). Relaxing 13 again, with no symmetry and the program's own tolerances and test for saddles, left 12 within 0.5%, while one grain of the other transformed. On six, VASP's r²SCAN was within 3% of our DFT code's in the work of separation, and in the energy within 4%, or 0.003 J/m² for a twin of 0.02.", "doubts": ["Some of these results are doubtful; see the notes after them."], "geometry": {"relation": "The upper grain is the lower one turned by 180° about the boundary's normal.", "disorientation_deg": 27.5, "lower_grain's_directions": {"x": "[11-2]", "y": "[7 13 10]"}, "r²SCAN_lattice_constants_A": [3.305, 3.305, 3.305], "in_series": ["symmetric tilt about [11-2], at 27.5° (the tilt angle, which is 0° on (1-10))"]}, "boundary_energy_J_m2": {"r²SCAN": 1.459, "PBEsol": 1.514, "RPBE": 1.341}, "work_of_separation_J_m2": {"r²SCAN": 4.1, "PBEsol": 4.16, "RPBE": 3.5}, "agreement": "The methods agree on the sign of the boundary's energy, and span 12% of r²SCAN's value. The methods agree on the sign of the work of separation, and span 16% of r²SCAN's value.", "r²SCAN_plain_faces": {"about": "r²SCAN relaxed the perfect crystal's slab, 14 Å thick or more and in its smallest repeat, at the flat cut on this plane that the potential found weakest. Where the grains' planes differ, it's the mean of their two slabs. The work to those faces is the work of that cleaving less the boundary's energy.", "work_of_cleaving_the_perfect_crystal_J_m2": 5.57, "work_of_separation_to_those_faces_J_m2": 4.11}, "r²SCAN_form": {"about": "A bond joins atoms within 3.99 Å. An atom is disturbed if its nearest shells, of twelve or more atoms, lie, as a root mean square, over a tenth of the shortest bond from their places in either grain. A hole's radius is the distance from its middle to the nearest nucleus. Counts are for one boundary.", "excess_volume_A3_per_A2": 0.2, "repeat_in_coincidence_cells": 1, "repeat's_area_A2": 79.5, "the_boundary's_plane_is": "a glide plane", "disturbed_atoms_per_nm2": 42.8, "net_bonds_missing_per_nm2": 12.6, "bonds_cut_in_separation_per_nm2": 52.8, "shortest_distances_A": {"bicrystal": {"Ta–Ta": 2.59}, "bulk": {"Ta–Ta": 2.86}}, "roomiest_hole's_radius_A": {"bicrystal": 2.17, "bulk": 1.85}}, "r²SCAN_sites": {"about": "The 12 most disturbed of the boundary's unlike sites, and then the bulk's.", "columns": ["element", "height_over_the_boundary_A", "in_each_repeat", "bonds", "shortest_bond_A", "mean_bond_A", "voronoi_volume_A3", "bader_charge_e"], "rows": [["Ta", 0.02, 2, 12, 2.73, 2.97, 18.1, -0.07], ["Ta", 1.51, 2, 16, 2.86, 3.24, 20.8, 0.43], ["Ta", 0.54, 2, 12, 2.7, 2.95, 17.4, -0.21], ["Ta", 1.89, 2, 12, 2.59, 2.95, 17.6, -0.25], ["Ta", 0.62, 2, 13, 2.65, 3.01, 18.2, 0.11], ["Ta", 0.6, 2, 13, 2.65, 3.01, 17.2, -0.18], ["Ta", 0.95, 2, 15, 2.76, 3.21, 20.4, 0.14], ["Ta", 1.37, 2, 14, 2.81, 3.08, 18.5, 0.03], ["Ta", 2.69, 2, 13, 2.73, 3.06, 18.2, -0.2], ["Ta", 1.95, 2, 13, 2.73, 2.98, 17.5, -0.04], ["Ta", 3.07, 2, 13, 2.77, 3.01, 18.2, -0.03], ["Ta", 2.66, 2, 13, 2.74, 3.0, 17.8, -0.09], ["Ta", "bulk", null, 14, 2.86, 3.05, 18.0, 0.0]]}, "r²SCAN_other_forms": [{"repeat_in_coincidence_cells": 1, "boundary_energy_J_m2": 1.472, "excess_volume_A3_per_A2": 0.15}, {"repeat_in_coincidence_cells": 1, "boundary_energy_J_m2": 1.481, "excess_volume_A3_per_A2": 0.16}], "r²SCAN_structure": {"about": "The relaxed bicrystal, in Cartesian Å. One boundary lies at z = 12.95, and the other at about 0.", "cell": [[8.095, 0.0, 0.0], [-1.349, 9.822, 0.0], [0.0, 0.0, 25.829]], "atoms": ["Ta 1.13 0.41 0.01", "Ta 4.51 5.32 0.05", "Ta 0.65 7.71 0.58", "Ta 3.34 7.79 0.63", "Ta 5.98 8.06 0.65", "Ta 3.91 0.58 0.98", "Ta 6.74 1.12 1.41", "Ta 1.70 5.17 1.54", "Ta 6.92 4.08 1.88", "Ta 1.41 2.36 1.93", "Ta 4.18 3.23 1.99", "Ta 4.34 6.00 2.69", "Ta 7.15 6.69 2.73", "Ta 1.78 7.78 3.10", "Ta -0.87 9.50 3.12", "Ta 4.46 8.75 3.21", "Ta 3.01 0.75 3.73", "Ta 5.62 1.64 3.93", "Ta 0.13 2.50 4.17", "Ta 2.90 3.56 4.37", "Ta 5.74 4.40 4.55", "Ta 0.38 5.31 4.67", "Ta 3.07 6.30 5.10", "Ta 5.76 7.16 5.23", "Ta 0.33 8.09 5.45", "Ta 3.02 9.05 5.75", "Ta 7.10 0.10 5.88", "Ta 1.70 1.05 6.15", "Ta 4.38 2.00 6.38", "Ta 7.10 2.91 6.60", "Ta 1.68 3.86 6.84", "Ta 4.38 4.81 7.11", "Ta 7.11 5.68 7.24", "Ta 1.70 6.65 7.53", "Ta 4.37 7.58 7.75", "Ta -1.03 8.43 7.89", "Ta 1.65 9.42 8.31", "Ta 5.74 0.51 8.43", "Ta 0.48 1.36 8.61", "Ta 3.25 2.41 8.81", "Ta 5.86 3.27 9.06", "Ta 0.37 4.16 9.26", "Ta 5.67 5.98 9.78", "Ta 2.90 5.23 9.85", "Ta 0.25 6.95 9.88", "Ta 2.98 8.04 10.25", "Ta 5.79 8.73 10.29", "Ta 7.29 1.69 11.00", "Ta 1.96 2.55 11.05", "Ta 4.55 0.83 11.11", "Ta 0.33 9.56 11.44", "Ta 4.72 3.79 11.58", "Ta -0.55 4.32 12.02", "Ta 4.14 6.67 12.33", "Ta 6.79 6.95 12.35", "Ta 1.39 7.03 12.41", "Ta 5.62 9.41 12.93", "Ta 2.24 4.50 12.96", "Ta 6.10 2.11 13.49", "Ta 3.40 2.04 13.54", "Ta 0.76 1.76 13.57", "Ta 2.84 9.24 13.90", "Ta 0.00 8.70 14.32", "Ta 5.05 4.65 14.46", "Ta -0.17 5.74 14.80", "Ta 5.33 7.46 14.84", "Ta 2.57 6.60 14.90", "Ta 2.40 3.82 15.61", "Ta -0.40 3.13 15.64", "Ta 4.96 2.04 16.02", "Ta 7.61 0.32 16.03", "Ta 2.28 1.07 16.12", "Ta 3.74 9.07 16.65", "Ta 1.13 8.18 16.84", "Ta 6.61 7.33 17.09", "Ta 3.85 6.27 17.29", "Ta 1.01 5.42 17.47", "Ta 6.36 4.51 17.59", "Ta 3.68 3.52 18.01", "Ta 0.99 2.66 18.14", "Ta 6.42 1.74 18.37", "Ta 3.73 0.77 18.66", "Ta -0.35 9.72 18.79", "Ta 5.04 8.77 19.06", "Ta 2.37 7.82 19.30", "Ta -0.35 6.91 19.52", "Ta 5.07 5.96 19.75", "Ta 2.36 5.01 20.02", "Ta -0.36 4.14 20.15", "Ta 5.04 3.18 20.45", "Ta 2.37 2.25 20.67", "Ta 7.78 1.39 20.80", "Ta 5.10 0.40 21.23", "Ta 1.01 9.31 21.35", "Ta 6.27 8.46 21.53", "Ta 3.50 7.41 21.73", "Ta 0.89 6.55 21.98", "Ta 6.37 5.66 22.18", "Ta 1.08 3.84 22.69", "Ta 3.84 4.59 22.77", "Ta 6.50 2.87 22.80", "Ta 3.76 1.79 23.17", "Ta 0.96 1.10 23.20", "Ta -0.54 8.14 23.91", "Ta 4.78 7.27 23.97", "Ta 2.19 8.99 24.02", "Ta 6.41 0.26 24.35", "Ta 2.02 6.04 24.49", "Ta 7.29 5.50 24.93", "Ta 2.60 3.15 25.24", "Ta -0.04 2.88 25.27", "Ta 5.36 2.79 25.33"]}, "notes_on_the_results": {"doubts": ["The grains are distorted even in their middles (an atom's neighbours lie up to 0.16 Å from their places), so the two boundaries interact. ", "Its other forms may differ from it only in their grains' thickness.", "In r²SCAN the cleaved cell is spin-polarised."]}, "run_times": ["search for the boundary's low forms, on the learned potential NEP89 (in LAMMPS) and the learned potential PET-MAD, 2 runs: 489 to 1,208 s each on 16 vCPUs (AMD EPYC, Intel Xeon).", "r²SCAN relaxation of the bulk, in our DFT code (1 atoms): 16 s on 16 vCPUs (AMD EPYC).", "r²SCAN relaxation of one form of the boundary, with single points of it and of the perfect crystal, in our DFT code, 3 runs (112 to 116 atoms): 1,921 to 2,458 s each on 16 vCPUs (AMD EPYC, Intel Xeon).", "r²SCAN relaxation of one form of the boundary, with single points of it and of the perfect crystal, in our DFT code (220 atoms): 2,657 s on 32 vCPUs (Intel Xeon).", "r²SCAN single points of the bicrystal and the perfect crystal, in our DFT code, 3 runs (112 to 116 atoms): 130 to 145 s each on one H100.", "search for the weakest cut, on the learned potential PET-MAD (112 atoms): 124 s on 16 vCPUs (Intel Xeon).", "r²SCAN relaxation and single point of the cleaved cell, in our DFT code, 3 runs (62 to 112 atoms): 141 to 296 s each on one H100.", "PBEsol relaxation of the bulk, in our DFT code (1 atoms): 15 s on 16 vCPUs (AMD EPYC).", "PBEsol single points of the bicrystal and the perfect crystal, in our DFT code (112 atoms): 78 s on one H100.", "PBEsol single point of the cleaved cell, in our DFT code (112 atoms): 50 s on one H100.", "RPBE relaxation of the bulk, in our DFT code (1 atoms): 19 s on 16 vCPUs (AMD EPYC).", "RPBE single points of the bicrystal and the perfect crystal, in our DFT code (112 atoms): 80 s on one H100.", "RPBE single point of the cleaved cell, in our DFT code (112 atoms): 66 s on one H100.", "search for the perfect crystal's weakest flat cut, on the learned potential PET-MAD (62 atoms): 35 s on 8 vCPUs (AMD EPYC)."]}